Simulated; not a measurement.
{"material": "amorphous InGaZnO₄", "defect": "interstitial Mg", "method": "These results are calculated by density functional theory, in the hybrid HSE06 unless a key names another functional. The film is modelled by 6 periodic cells, with no surface, which were chosen from 8 for a low energy and a wide gap. First the learned potential PET-MAD-S 1.6 quenched them from the melt at about 60 K/ps, with springs to keep hot anions from pairing. r²SCAN then aged each by keeping whichever of over 100 local disturbances lowered it, and r²SCAN+rVV10 relaxed it to zero stress. Plain r²SCAN then relaxed its atoms once more. Each site is a random hollow of a cell. The film only relaxes about the defect, and isn't melted or annealed with it, so an impurity that was there during growth may be bonded otherwise. The search can move the defect by a bond or more, and to another place at each charge. Our plane-wave PAW DFT code relaxed each charge at fixed volume and spin, first in r²SCAN (500 eV) from distorted starts and from the neighbouring charges' structures, and then in HSE06 (450 eV) from the best of those, at the k-point (¼, ¼, ¼), with Γ too for the band edges. Spin–orbit coupling and zero-point motion are left out. Charged cells have Kumagai and Oba's correction, and vertical levels that of Gake et al., both in our own code, with the film's dielectric constants from perturbation theory in r²SCAN, at Γ in one to three of its cells.", "known_error": "In our tests, mostly on vacancies, H and main-group guests in oxides and nitrides, a site's thermodynamic level in HSE06 moved by 0.05 eV in VASP at the same structures (root mean square), by 0.2 in a cell four times as large, and by 0.2 with 60% more starts, which moved a mean of six sites by 0.1. Most hardly moved, and a few by 1 eV or more. Those starts moved HSE06's vertical levels by 0.4 eV, and formation energies in both HSE06 and r²SCAN by 0.2, apart from two sites in Si₃N₄. Where we compared them, HSE06's gaps of such cells lay from about 1.5 eV under measured ones (SiO₂ and AlN) to about 1 over (Nb₂O₅), so whether a level near an edge is in a real film's gap isn't settled.", "check_against_measurements": "In HSE06, eleven vertical levels in amorphous oxides were 0.9 eV from measured absorption, photoemission and detrapping energies (root mean square), which misses our bar of 0.6, though an absorption also has the attraction that these leave out. The error in a change was 1.2 eV, against 2.1 for predicting none. HSE06's thermodynamic levels in two silicate glasses failed against redox potentials in melts: under 80% of pairs were in order, and changes were worse than predicting none. A melt compensates each charge and these cells don't, and the errors follow the defect's charge, by about 1 eV for each unit.", "definitions": "A level is the Fermi level at which two relaxed charges are equal in energy, whatever barrier lies between them. A vertical level keeps the atoms of its first charge, and has no attraction between electron and hole. Each method's edges are its own highest filled and lowest empty levels of the same cell with nothing added. They can be tail states, and they and the film's own traps can lie on the miscoordinated atoms that a fast quench leaves. U is the level at which a charge gains an electron less that at which it loses one. It is given only at sites where every carrier is on or beside the defect, and the spin on the Mg changes in both steps with no bond between anions made or broken, so its mean needn't be the difference of the mean levels. A carrier counts as spread if under about half of it lies in a sphere of 15 atoms' volume. So small a cell can't hold a shallow, hydrogen-like state. A state with no unpaired electron is spin-restricted. Each method has its own state of each charge, which is the lowest that it found, except that one with a spread carrier has to be 0.7 eV lower to count, and one with a carrier trapped elsewhere 0.5 eV. Charges that weren't tried can be lower, as the film itself can trap further carriers. A bond is any contact within 0.45 Å of the covalent radii's sum that no third atom bridges at over 80°. Formation energies have the Fermi level at the method's own valence edge, and exchange atoms with hcp Mg. They leave out what the glass itself gained, where undoing the defect shows a gain. If the Mg held all the change, its formal valence would be the charge. An atom's spin or share is that in its Voronoi cell.", "charges_tried": ["+2", "+1", "0"], "site": "2 of 6", "place_angstrom": [0.93, 4.78, 5.88], "the_host_cells_atoms_by_number_of_bonds_in_r2scan": {"Ga": {"4": 6, "5": 8, "6": 1}, "In": {"5": 10, "6": 5}, "O": {"3": 24, "4": 36}, "Zn": {"4": 9, "5": 6}}, "structure_before_relaxing_made_from_the_r2scan_host": {"lattice_angstrom": [[10.762, 0.066, 0.097], [0.063, 10.805, 0.177], [0.095, 0.18, 10.939]], "positions_angstrom": {"Ga1": [2.59, 1.94, 9.95], "Ga2": [9.46, 5.18, 1.3], "Ga3": [8.39, 5.13, 3.94], "Ga4": [1.26, 4.55, 8.1], "Ga5": [6.29, 9.72, 11.12], "Ga6": [4.01, 0.73, 1.12], "Ga7": [6.74, 2.55, 2.58], "Ga8": [10.68, 6.8, 5.81], "Ga9": [8.2, 8.57, 4.91], "Ga10": [0.87, 7.82, 10.65], "Ga11": [3.27, 10.95, 4.59], "Ga12": [10.82, 9.31, 8.26], "Ga13": [5.03, 8.96, 6.16], "Ga14": [10.84, 10.17, 5.41], "Ga15": [7.65, 3.0, 7.92], "In16": [9.28, 6.02, 9.02], "In17": [0.11, 2.49, 3.29], "In18": [4.53, 4.32, 8.61], "In19": [1.58, 4.73, 0.12], "In20": [3.79, 6.86, 1.08], "In21": [5.02, 1.25, 7.4], "In22": [2.47, 7.81, 7.76], "In23": [6.45, 4.66, 0.59], "In24": [7.12, 6.26, 6.6], "In25": [5.58, 7.35, 9.18], "In26": [9.94, 1.98, 0.24], "In27": [10.5, 1.49, 8.12], "In28": [7.66, 9.73, 8.04], "In29": [9.11, 10.71, 2.88], "In30": [1.54, -0.77, 1.87], "O31": [0.79, 1.58, 9.8], "O32": [6.65, 2.2, 6.33], "O33": [8.01, 4.81, 7.81], "O34": [10.56, 5.55, 7.14], "O35": [3.7, 5.92, 4.23], "O36": [1.93, 3.27, 3.97], "O37": [2.5, 5.78, 7.56], "O38": [8.74, 2.41, 9.47], "O39": [5.19, 3.3, 3.35], "O40": [0.21, 6.23, 1.0], "O41": [3.24, 0.99, 2.78], "O42": [0.17, 4.73, 9.59], "O43": [0.91, 6.65, 4.17], "O44": [9.47, 10.35, 9.03], "O45": [1.7, 10.01, 4.28], "O46": [2.45, 6.85, 10.43], "O47": [6.78, 5.02, 4.88], "O48": [5.78, 6.3, 1.88], "O49": [5.98, 2.78, 8.81], "O50": [10.55, 3.63, 1.44], "O51": [3.52, 1.16, 5.84], "O52": [9.92, 0.97, 4.46], "O53": [4.34, 8.73, 8.19], "O54": [4.11, 3.74, 6.53], "O55": [4.89, 8.53, 10.82], "O56": [5.25, 6.01, 7.52], "O57": [10.02, 9.07, 4.0], "O58": [6.51, 7.97, 5.59], "O59": [0.98, 3.03, 7.03], "O60": [4.65, 9.75, 4.46], "O61": [8.87, 6.41, 2.65], "O62": [7.66, 8.47, 0.38], "O63": [3.41, 2.37, 0.53], "O64": [7.3, 1.08, 3.52], "O65": [8.87, 6.82, 5.34], "O66": [8.54, 0.46, 0.73], "O67": [9.07, 2.29, 6.86], "O68": [7.85, 4.05, 2.41], "O69": [2.81, 10.54, 0.41], "O70": [7.53, 7.61, 8.38], "O71": [5.66, 10.69, 1.51], "O72": [9.84, 4.11, 4.41], "O73": [6.04, 10.35, 6.89], "O74": [6.3, 2.59, 0.79], "O75": [10.92, 0.94, 1.97], "O76": [0.5, 8.24, 6.59], "O77": [1.64, 9.1, 9.21], "O78": [10.29, 7.79, 9.43], "O79": [2.63, 3.78, 9.35], "O80": [3.59, 0.92, 8.82], "O81": [8.37, 5.52, 10.86], "O82": [0.57, 10.71, 7.01], "O83": [2.87, 4.91, 1.76], "O84": [3.44, 7.96, 5.93], "O85": [5.09, 5.59, 10.27], "O86": [6.61, 10.75, 9.64], "O87": [8.71, 9.92, 6.14], "O88": [10.83, 8.96, 1.07], "O89": [7.55, 9.1, 3.23], "O90": [2.63, 8.15, 2.28], "Zn91": [9.31, 9.74, 10.92], "Zn92": [3.38, 3.04, 2.48], "Zn93": [2.5, 2.79, 5.85], "Zn94": [7.36, 7.53, 2.01], "Zn95": [2.01, 5.19, 3.55], "Zn96": [7.1, 1.61, 10.35], "Zn97": [2.75, 7.88, 4.16], "Zn98": [6.07, 10.35, 3.41], "Zn99": [5.56, 3.35, 5.28], "Zn100": [5.35, 5.39, 3.52], "Zn101": [10.04, 3.86, 6.28], "Zn102": [10.63, 7.55, 2.73], "Zn103": [8.13, 1.13, 5.47], "Zn104": [3.49, 9.87, 9.66], "Zn105": [3.84, 5.79, 6.11], "Mg106": [0.93, 4.78, 5.88]}}, "gap_in_hse06_ev": 2.61, "gap_in_r2scan_ev": 1.39, "levels": [{"charges": "+2/+1", "above_valence_edge_in_hse06_ev": null, "below_conduction_edge_in_hse06_ev": null, "notes_on_hse06": ["Here there is no value, as a carrier is spread over the cell at charge +1."]}, {"charges": "+1/0", "above_valence_edge_in_hse06_ev": null, "below_conduction_edge_in_hse06_ev": null, "notes_on_hse06": ["Here there is no value, as a carrier is spread over the cell at charge +1 and 0."]}], "states_in_hse06": [{"charge": "+2", "unpaired_electrons": 0, "lowest_of_the_charges_tried_at_fermi_levels": "throughout the gap", "formation_energy_in_r2scan_ev": -4.57, "correction_included_in_hse06_ev": 0.64, "bonds_of_the_added_Mg": "O at 1.97, O at 2.05, O at 2.06, O at 2.06, O at 2.10 Å", "unpaired_electrons_tried_in_either_method": [0], "starts": {"HSE06": 1, "r²SCAN": 8}, "largest_force_ev_per_angstrom": 0.038, "relaxed_positions_of_atoms_that_moved_over_0.15_angstrom": {"Ga1": [2.44, 1.93, 9.98], "Ga2": [9.62, 5.21, 1.14], "Ga3": [8.27, 4.87, 3.74], "Ga6": [4.05, 1.11, 1.14], "Ga7": [6.35, 2.44, 2.73], "Ga8": [10.59, 7.01, 5.94], "Ga11": [3.38, 11.08, 4.59], "Ga13": [5.06, 9.03, 6.3], "Ga15": [7.64, 3.17, 8.68], "In17": [0.03, 2.34, 3.31], "In18": [4.41, 4.42, 8.55], "In19": [1.73, 4.55, 0.16], "In20": [3.91, 6.76, 0.99], "In21": [5.12, 1.23, 7.57], "In23": [6.58, 4.43, 0.53], "In27": [10.7, 1.6, 7.92], "O31": [0.62, 1.66, 9.75], "O32": [6.79, 2.29, 6.06], "O35": [3.81, 6.18, 4.22], "O36": [1.66, 3.27, 4.18], "O38": [8.11, 3.0, 10.44], "O39": [5.03, 3.47, 3.51], "O40": [0.35, 6.21, 1.12], "O41": [3.65, 1.28, 2.92], "O43": [0.61, 6.18, 4.34], "O45": [1.76, 10.27, 4.18], "O49": [5.83, 2.86, 8.7], "O50": [10.45, 3.59, 1.55], "O51": [3.66, 1.14, 5.95], "O52": [9.78, 0.9, 4.49], "O53": [4.5, 8.81, 8.21], "O54": [4.01, 3.89, 6.5], "O59": [0.96, 3.18, 6.93], "O61": [8.87, 6.21, 2.63], "O63": [2.75, 2.52, 0.69], "O64": [7.12, 0.93, 3.43], "O65": [8.84, 6.94, 5.46], "O67": [8.8, 2.15, 7.68], "O68": [7.6, 3.78, 2.36], "O69": [2.86, 10.7, 0.56], "O71": [5.56, 10.64, 1.38], "O72": [9.51, 3.83, 4.64], "O73": [6.18, 10.48, 6.84], "O74": [5.64, 2.41, 0.98], "O76": [0.58, 8.39, 6.59], "O81": [8.38, 5.72, 10.89], "O84": [3.44, 8.11, 5.99], "O85": [5.23, 5.51, 10.24], "O90": [2.63, 7.98, 2.34], "Zn92": [3.17, 3.23, 2.78], "Zn93": [2.57, 2.69, 5.96], "Zn94": [7.43, 7.39, 1.87], "Zn95": [2.13, 5.99, 3.24], "Zn96": [6.97, 1.39, 10.86], "Zn97": [3.42, 8.18, 4.08], "Zn98": [6.01, 10.15, 3.2], "Zn99": [5.47, 3.42, 5.39], "Zn101": [8.44, 3.33, 6.17], "Zn102": [10.53, 7.44, 2.84], "Zn103": [7.65, 0.71, 5.38], "Mg106": [0.43, 4.41, 5.36]}}, {"charge": "+1", "unpaired_electrons": 1, "carriers": "some spread over the cell", "bonds_of_the_added_Mg": "O at 1.97, O at 2.06, O at 2.06, O at 2.06, O at 2.09 Å", "atoms_with_most_spin": [{"atom": "In23", "spin": 0.03, "from_the_added_atom_angstrom": 6.7, "bonds": "O at 2.10, O at 2.13, O at 2.19, O at 2.29, O at 2.31, O at 2.38 Å"}], "unpaired_electrons_tried_in_either_method": [1], "starts": {"HSE06": 2, "r²SCAN": 15}, "largest_force_ev_per_angstrom": 0.025, "relaxed_positions_of_atoms_that_moved_over_0.15_angstrom": {"Ga1": [2.45, 1.93, 10.0], "Ga2": [9.63, 5.22, 1.11], "Ga3": [8.27, 4.89, 3.74], "Ga6": [4.05, 1.11, 1.15], "Ga7": [6.34, 2.44, 2.73], "Ga8": [10.56, 7.01, 5.91], "Ga11": [3.37, 11.09, 4.61], "Ga12": [11.0, 9.38, 8.24], "Ga13": [5.05, 9.02, 6.34], "Ga15": [7.65, 3.19, 8.68], "In17": [0.02, 2.34, 3.32], "In18": [4.41, 4.43, 8.56], "In19": [1.73, 4.56, 0.16], "In20": [3.91, 6.79, 1.0], "In21": [5.14, 1.24, 7.57], "In22": [2.74, 7.76, 8.05], "In23": [6.59, 4.44, 0.54], "In25": [5.78, 7.3, 9.24], "In27": [10.69, 1.58, 7.93], "O31": [0.63, 1.66, 9.75], "O32": [6.77, 2.28, 6.05], "O35": [3.8, 6.21, 4.24], "O36": [1.67, 3.27, 4.18], "O38": [8.12, 3.02, 10.45], "O39": [5.02, 3.5, 3.49], "O40": [0.36, 6.23, 1.08], "O41": [3.66, 1.27, 2.94], "O43": [0.59, 6.17, 4.31], "O45": [1.77, 10.24, 4.18], "O49": [5.84, 2.87, 8.71], "O51": [3.67, 1.16, 5.96], "O52": [9.78, 0.89, 4.49], "O53": [4.6, 8.8, 8.26], "O54": [4.02, 3.9, 6.5], "O57": [10.13, 9.04, 3.9], "O59": [0.94, 3.18, 6.93], "O61": [8.87, 6.21, 2.6], "O63": [2.76, 2.53, 0.71], "O64": [7.09, 0.92, 3.43], "O67": [8.78, 2.14, 7.69], "O68": [7.61, 3.77, 2.37], "O69": [2.86, 10.71, 0.57], "O71": [5.56, 10.63, 1.39], "O72": [9.51, 3.84, 4.64], "O73": [6.18, 10.48, 6.84], "O74": [5.64, 2.4, 0.98], "O76": [0.45, 8.46, 6.46], "O77": [1.79, 9.16, 9.23], "O78": [10.49, 7.77, 9.34], "O81": [8.38, 5.74, 10.86], "O82": [0.71, 10.81, 6.93], "O84": [3.4, 8.11, 6.1], "O85": [5.23, 5.52, 10.25], "O90": [2.61, 7.98, 2.36], "Zn92": [3.16, 3.23, 2.77], "Zn93": [2.57, 2.7, 5.97], "Zn94": [7.44, 7.41, 1.85], "Zn95": [2.13, 6.0, 3.23], "Zn96": [6.98, 1.41, 10.85], "Zn97": [3.32, 8.21, 4.17], "Zn98": [5.97, 10.14, 3.21], "Zn99": [5.46, 3.42, 5.37], "Zn101": [8.44, 3.31, 6.16], "Zn102": [10.53, 7.44, 2.82], "Zn103": [7.63, 0.7, 5.37], "Zn104": [3.56, 9.95, 9.81], "Mg106": [0.43, 4.41, 5.36]}}, {"charge": "0", "unpaired_electrons": 0, "carriers": "some spread over the cell", "bonds_of_the_added_Mg": "O at 1.97, O at 2.05, O at 2.06, O at 2.06, O at 2.09 Å", "unpaired_electrons_tried_in_either_method": [0, 2], "starts": {"HSE06": 1, "r²SCAN": 30}, "largest_force_ev_per_angstrom": 0.025, "relaxed_positions_of_atoms_that_moved_over_0.15_angstrom": {"Ga1": [2.46, 1.92, 10.01], "Ga2": [9.64, 5.23, 1.11], "Ga3": [8.27, 4.89, 3.75], "Ga6": [4.06, 1.11, 1.16], "Ga7": [6.35, 2.45, 2.74], "Ga8": [10.56, 7.0, 5.91], "Ga11": [3.36, 11.09, 4.61], "Ga12": [11.02, 9.37, 8.24], "Ga13": [5.05, 9.02, 6.34], "Ga15": [7.65, 3.19, 8.69], "In17": [0.02, 2.35, 3.32], "In18": [4.42, 4.43, 8.57], "In19": [1.73, 4.55, 0.17], "In20": [3.91, 6.8, 1.01], "In21": [5.15, 1.25, 7.57], "In22": [2.79, 7.73, 8.1], "In23": [6.6, 4.45, 0.54], "In25": [5.82, 7.3, 9.25], "In27": [10.69, 1.57, 7.94], "O31": [0.64, 1.65, 9.76], "O32": [6.77, 2.29, 6.05], "O35": [3.8, 6.22, 4.24], "O36": [1.67, 3.27, 4.19], "O38": [8.12, 3.03, 10.46], "O39": [5.02, 3.5, 3.49], "O40": [0.37, 6.24, 1.07], "O41": [3.65, 1.27, 2.95], "O43": [0.6, 6.17, 4.31], "O45": [1.77, 10.22, 4.2], "O49": [5.84, 2.88, 8.72], "O51": [3.67, 1.16, 5.96], "O52": [9.78, 0.9, 4.5], "O53": [4.63, 8.8, 8.27], "O54": [4.03, 3.9, 6.5], "O59": [0.94, 3.17, 6.93], "O61": [8.88, 6.21, 2.6], "O63": [2.77, 2.53, 0.71], "O64": [7.09, 0.91, 3.44], "O67": [8.78, 2.13, 7.69], "O68": [7.62, 3.77, 2.38], "O69": [2.86, 10.72, 0.57], "O70": [7.68, 7.61, 8.33], "O71": [5.56, 10.62, 1.41], "O72": [9.51, 3.84, 4.65], "O73": [6.19, 10.48, 6.84], "O74": [5.65, 2.39, 0.99], "O76": [0.43, 8.47, 6.45], "O77": [1.81, 9.16, 9.23], "O78": [10.51, 7.77, 9.33], "O81": [8.39, 5.76, 10.86], "O82": [0.72, 10.81, 6.93], "O84": [3.4, 8.11, 6.13], "O85": [5.23, 5.52, 10.26], "O90": [2.61, 7.99, 2.37], "Zn92": [3.16, 3.23, 2.77], "Zn93": [2.57, 2.7, 5.98], "Zn94": [7.45, 7.41, 1.85], "Zn95": [2.13, 6.0, 3.23], "Zn96": [6.98, 1.42, 10.85], "Zn97": [3.29, 8.22, 4.19], "Zn98": [5.97, 10.12, 3.23], "Zn99": [5.46, 3.43, 5.37], "Zn101": [8.44, 3.31, 6.17], "Zn102": [10.53, 7.45, 2.81], "Zn103": [7.63, 0.7, 5.38], "Zn104": [3.58, 9.96, 9.81], "Mg106": [0.43, 4.4, 5.36]}}]}